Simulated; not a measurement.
{"formula": "Sb3As", "space_group": "Pmm2", "property": "orbital make-up of the electronic states", "method": {"name": "r²SCAN+rVV10, with Löwdin's projections of the states", "program": "our DFT code", "known_error": "In our tests on 61 crystals, our DFT code and VASP agreed within 0.05 eV on a centre and 1 point on a share nine times in ten, but another choice of orbitals often changes a share by 10 to 60% of itself, and typically moves a centre by 0.1 eV, or by 0.3 for an early metal's d and 0.7 for a metal's p."}, "notes": ["Our DFT code projects the states on free atoms' orbitals, made orthogonal by Löwdin's method, and our own script averages over energy, so counts and shares are approximate.", "A shell's centre is the mean energy of the middle 80% of its filled states, over all its element's atoms, and its marks are the means around their 10% and 90% points. Its count includes its share of the bonds, so a formally empty shell has one too.", "Energies are from the Fermi level, and states are counted down to −17 eV. A shell may have gaps between its marks, so its centre is a mean and needn't be a level. Weight in a distant band can pull a mark far out, and the centre too.", "Densities of states are of both spins, and are converged to about 5%, except beside narrow peaks and in dips. Those at the Fermi level are averaged over about 0.1 eV, so beside a steep edge they take in its tail.", "The rest of the states lies in shells that aren't named, such as most elements' outer s, or in no orbital, as between the atoms.", "These states are calculated without spin–orbit coupling, which would split Sb 5p."], "values": {"filled_shells": {"Sb 5s": {"electrons_per_atom": 1.8, "centre_eV": -9.36, "lower_mark_eV": -12.3, "upper_mark_eV": -3.7}, "Sb 5p": {"electrons_per_atom": 3.1, "centre_eV": -3.54, "lower_mark_eV": -8.8, "upper_mark_eV": -1.1}, "As 4s": {"electrons_per_atom": 1.8, "centre_eV": -10.93, "lower_mark_eV": -12.9, "upper_mark_eV": -5.3}, "As 4p": {"electrons_per_atom": 3.4, "centre_eV": -3.32, "lower_mark_eV": -7.6, "upper_mark_eV": -1.3}}, "states_at_the_fermi_level_per_eV_per_atom": 0.086, "mean_states_per_eV_per_atom_in_ranges_from_the_fermi_level": {"−1.5 to 0 eV": 0.37, "−0.3 to 0 eV": 0.14, "0 to 0.3 eV": 0.071, "0 to 1.5 eV": 0.45}, "shares_at_the_fermi_level_percent": {"Sb 5p": 60, "As 4p": 20, "Sb 5s": 12, "As 4s": 5, "the rest": 3}, "states_at_the_fermi_level_per_eV_per_atom_of_its_element": {"Sb 5s": 0.014, "Sb 5p": 0.068, "As 4s": 0.016, "As 4p": 0.07}}, "structure": {"cell": {"a": 4.139, "b": 6.025, "c": 4.54}, "sites": [["Sb", "1a", 0, 0, 0], ["Sb", "1b", 0, 0.5, 0.1038], ["Sb", "1c", 0.5, 0, 0.5686], ["As", "1d", 0.5, 0.5, 0.4913]], "relaxed_in": "r²SCAN+rVV10", "starting_structure": "a calculated one from the Alexandria database"}, "ground_state": {"method": "r²SCAN+rVV10", "program": "our DFT code", "energy_above_hull_meV_per_atom": 35, "magnetic_order": "none"}, "notes_on_the_results": {"notes": ["Within 1.5 eV of the Fermi level the density of states, per eV and atom and averaged over about 0.1 eV, is highest (0.73) at +1.10 eV. Within 1.5 eV of the Fermi level it is lowest (0.059) at +0.05 eV."]}, "run_times": {"this_property": ["Our DFT code, r²SCAN+rVV10 single point with density of states (4 atoms, 432 k-points, 2,640-point k-mesh for the density of states): 22 s on 16 vCPUs (AMD EPYC)."]}}